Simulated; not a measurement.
{"subject": "Diffusion of one In adatom on Mo(100)", "series": ["Adatoms on Mo(100), in which the adatom changes", "In adatoms on metals' bcc (100) faces, in which the substrate's metal changes"], "substrate": "The cell has Mo₉₆ and one adatom, in 12.52 × 12.52 Å at 90°, and is 23.3 Å high. It was cut from the bcc crystal (a = 3.130 Å in PBEsol), and its lowest 32 atoms are held. The clean slab was relaxed in each semilocal method, also from one random shake, which found nothing lower by over 0.02 eV. No other reconstruction was tried, whatever the real face does.", "method": {"PBEsol": "Plane-wave PAW in the DFT code, with a cutoff of 420 eV (the middle of a smooth one), 3 × 3 k-points centred on Γ, Gaussian smearing of 0.15 eV extrapolated to zero, and a dipole correction. Sites and saddles were run without spin, unless a test of each found a lower magnetic state. Each site and saddle is converged to 0.03 eV/Å on DFT's own forces, and each saddle's DFT curvature along its path is negative or nearly zero, unless a doubt says otherwise. Forces had an SCF tolerance of 1e-6 eV an atom, which is looser than the default. Each energy had the default, and the program's search for lower electronic states. In a magnetic slab that search keeps the order of the slab's moments.", "r²SCAN+rVV10": "Converged in the same way at its own lattice constant (+0.4%), with a cutoff of 450 eV. Its points began at PBEsol's, and it had no search of its own for other sites or paths.", "RPBE": "Converged in the same way at its own lattice constant (+1.4%), with a cutoff of 420 eV. Its points began at PBEsol's, and it had no search of its own for other sites or paths.", "search": "The learned potential PET-MAD-S v1.6.0, corrected to this case's 88 PBEsol points, proposed the structures. From 9 unlike places it found 1 site and traced 6 paths between sites, and 6 exchanges with one surface atom, of which DFT followed the lowest if it came within about 0.6 eV of the hops. Every energy here is DFT's, but which sites a saddle joins, and the stability of each point in other directions, rest on that corrected potential.", "left_out": "The energies have no zero-point or thermal part, and no spin–orbit coupling. The cell is neutral, and the surface has no defects but those named."}, "known_errors": ["Against 87 measured barriers on flat faces, mostly of metals, r²SCAN+rVV10's median error is 26% (0.08 eV), more often too high than too low, which misses our mark of 20%. Between cases that share an adatom or a substrate and differ by over 0.1 eV, it has the right order in 169 of 186 pairs, with a mean error of 47% of the mean difference. The measurements have errors too, and those of different laboratories sometimes differ severalfold. On the 67 that all three have, the median errors are 25% in r²SCAN+rVV10, 26% in PBEsol and 19% in RPBE.", "Against 26 measured adsorption energies of metal atoms, nearly all on metals, r²SCAN+rVV10's median error is 26% (0.53 eV; always guessing the measured median gives 15%), and it binds too strongly in 21. That misses our mark of 10%.", "A harder search from other starts, begun on another potential, was made for 24 random cases of this sort. It changed none of 31 barriers by over 0.03 eV, and 2 more had a value in only one of the searches. Rearranged structures are only met by chance, and it met one over 0.1 eV below the usual search's lowest in 1 of those cases. In one its lowest site was 1.6 eV (20%) higher.", "In 15 random cases on flat metals, two more layers with a finer k-mesh and more vacuum changed barriers by a mean of 0.01 eV (2% of their mean size) and at most 0.03 eV, and adsorption energies by a mean of 0.04 eV (1% or less of their mean size) and at most 0.14 eV. In 1 case the larger cell gave no barrier. In one more the two cells' lowest sites were unlike structures, 2.8 eV apart.", "In 11 random cases on flat metals, a wider cell changed barriers by a mean of 0.01 eV (3% of their mean size) and at most 0.07 eV, and adsorption energies by a mean of 0.04 eV (1% of their mean size) and at most 0.11 eV. In one more the two cells' lowest sites were unlike structures, 1.1 eV apart."], "meanings": "An adsorption energy is from the clean slab and the free atom, and is negative where the atom binds. A barrier for hopping is the highest saddle on the lowest route that was found from the adatom's lowest site to a copy of it, less that site's energy. A structure counts as rearranged, and not as a site, if an atom of the slab has left its place, or if the adatom lies over 2 Å below where it would touch the slab from above (by covalent radii). In an exchange the adatom takes a surface atom's place, and that atom becomes the adatom. Its barrier also counts from the lowest site.", "doubts": ["Some of these results are doubtful; see the notes after them."], "energies_eV": {"barrier for hopping, in the easiest direction": {"PBEsol": 0.898, "r²SCAN+rVV10": 0.812, "RPBE": 0.653}, "barrier for exchange with a surface atom": {"PBEsol": 1.265, "r²SCAN+rVV10": 1.343, "RPBE": 1.203}, "adsorption energy": {"PBEsol": -3.998, "r²SCAN+rVV10": -3.94, "RPBE": -3.013}}, "agreement_between_methods": ["The barrier for hopping spans 0.245 eV among these 3 methods, or 31% of their mean size.", "The adsorption energy spans 0.985 eV among these 3 methods, or 27% of their mean size.", "Of the easiest hop and exchange, the easiest hop is lower in PBEsol, r²SCAN+rVV10 and RPBE.", "They agree on the sign of each energy that more than one of them gives."], "rates_per_second": {"about": "At 25, 100, 250 and 400 °C, for crossing one copy of that saddle from the site that its barrier counts from, by transition-state theory with no tunnelling or recrossing. Every method takes PBEsol's prefactors, which treat the adatom alone, on a held slab, as a quantum harmonic oscillator. The prefactors haven't been checked against measurements, and an error of 0.1 eV in a barrier changes a rate 49-fold at 25 °C and 5.6-fold at 400 °C.", "hopping, in the easiest direction": {"prefactor": "3.7e12, 3.6e12, 3.6e12, 3.6e12 (from vibrations of 3.0, 3.0 and 3.7 THz at the site, and 2.8 and 3.3 THz across the saddle)", "PBEsol": "2.4e-3, 2.7e0, 8.1e3, 6.8e5", "r²SCAN+rVV10": "6.9e-2, 3.9e1, 5.4e4, 3.0e6", "RPBE": "3.3e1, 5.5e3, 1.9e6, 4.7e7", "fastest_over_slowest": "1.4e4, 2.0e3, 2.3e2, 68"}, "exchange with a surface atom": {"prefactor": "3.7e12, 3.6e12, 3.6e12, 3.6e12 (assumed to be that for hopping in the easiest direction, so these rates may be tenfold off or more)", "PBEsol": "1.5e-9, 3.0e-5, 2.4e0, 1.2e3", "r²SCAN+rVV10": "7.3e-11, 2.6e-6, 4.2e-1, 3.2e2", "RPBE": "1.7e-8, 2.1e-4, 9.3e0, 3.6e3", "fastest_over_slowest": "2.3e2, 78, 22, 11"}}, "routes_in_PBEsol": {"barrier for hopping, in the easiest direction": "Routes of this height span the whole plane. On the corrected potential one of them has 2 moves, of 3.1 and 3.1 Å, and advances by (3.1, -3.1) Å.", "barrier for exchange with a surface atom": "On the corrected potential the Mo atom that is pushed out ends 4.8 Å from where the adatom was."}, "sites_and_saddles_in_PBEsol": {"lowest site": {"place": "0.2 Å from a fourfold hollow", "nearest_neighbours_A": "1 Mo at 2.83, 3 Mo at 2.85, 1 Mo at 3.03", "height_over_the_clean_slab's_outermost_atom_A": 1.64, "most_displaced_atom_of_the_slab": "Mo, by 0.34 Å", "adatom's_Bader_charge_e": -0.18, "adatom's_Hirshfeld_moment_muB": 0.0, "change_in_the_work_function_eV": 0.03, "atoms_around_the_adatom_A": "In 0.00 0.00 0.00; Mo 1.64 -1.63 -1.63; Mo 1.59 1.72 -1.62; Mo -1.64 1.65 -1.64; Mo -1.72 -1.60 -1.62; Mo -0.05 0.06 -3.03"}, "saddle of the hop": {"energy_over_the_lowest_site_eV": 0.898, "place": "a bridge", "nearest_neighbours_A": "2 Mo at 2.75", "height_over_the_clean_slab's_outermost_atom_A": 2.08, "most_displaced_atom_of_the_slab": "Mo, by 0.36 Å", "adatom's_Bader_charge_e": 0.01, "adatom's_Hirshfeld_moment_muB": 0.0, "change_in_the_work_function_eV": -0.01, "adatom's_rough_share_of_the_motion_along_the_path": 0.97, "atoms_around_the_adatom_A": "In 0.00 0.00 0.00; Mo 0.17 -1.80 -2.07; Mo -0.16 1.80 -2.07; Mo -1.55 -0.01 -3.51; Mo 1.55 0.01 -3.51; Mo -2.91 1.43 -2.05; Mo 2.92 -1.43 -2.05; Mo -3.23 -1.43 -2.08; Mo 3.24 1.43 -2.08"}, "saddle of the exchange": {"energy_over_the_lowest_site_eV": 1.265, "nearest_neighbours_A": "1 Mo at 2.81, 1 Mo at 2.82, 1 Mo at 2.92, 1 Mo at 2.93, 2 Mo at 3.34, 1 Mo at 3.36", "height_over_the_clean_slab's_outermost_atom_A": 0.99, "most_displaced_atom_of_the_slab": "Mo, by 1.82 Å, with its neighbours 1 Mo at 2.37, 2 Mo at 2.55, 1 Mo at 2.70 Å", "adatom's_Bader_charge_e": -0.09, "adatom's_Hirshfeld_moment_muB": 0.0, "change_in_the_work_function_eV": 0.08, "adatom's_rough_share_of_the_motion_along_the_path": 0.44, "atoms_around_the_adatom_A": "In 0.00 0.00 0.00; Mo 1.98 1.99 -0.18; Mo -0.92 -0.91 -2.50; Mo 0.78 -2.65 -0.97; Mo -2.65 0.77 -0.97; Mo 2.23 -0.82 -2.34; Mo -0.82 2.23 -2.34; Mo -2.27 -2.27 -0.99; Mo 2.28 2.28 -2.52; Mo 0.68 0.69 -4.00; Mo 4.01 0.64 -0.93; Mo 0.64 4.02 -0.93"}, "end of the exchange": {"nearest_neighbours_A": "1 Mo at 2.84, 1 Mo at 2.90, 2 Mo at 2.97, 1 Mo at 3.01, 2 Mo at 3.06, 2 Mo at 3.16", "height_over_the_clean_slab's_outermost_atom_A": 0.55, "most_displaced_atom_of_the_slab": "Mo, by 2.82 Å, with its neighbours 1 Mo at 2.33, 2 Mo at 2.51 Å", "place": "in the place of the atom that it pushed out", "adatom's_Bader_charge_e": 0.01, "adatom's_Hirshfeld_moment_muB": 0.0, "change_in_the_work_function_eV": -0.2, "atoms_around_the_adatom_A": "In 0.00 0.00 0.00; Mo 1.90 1.90 0.91; Mo -1.52 -1.52 -1.95; Mo 1.62 -1.54 -1.96; Mo -1.54 1.62 -1.96; Mo 1.60 1.60 -1.99; Mo 0.03 -3.00 -0.59; Mo -3.00 0.03 -0.59; Mo 0.20 3.11 -0.48; Mo 3.11 0.20 -0.48; Mo 0.05 0.05 -3.52"}}, "clean_surface": {"work_function_eV": {"PBEsol": 4.1, "r²SCAN+rVV10": 4.1, "RPBE": 3.81}, "top_layer's_d_band_centre_from_the_Fermi_level_eV": {"PBEsol": {"Mo": -0.02}}, "largest_Hirshfeld_moment_of_an_atom_muB": {"PBEsol": 0.0, "r²SCAN+rVV10": 0.69, "RPBE": 0.0}}, "free_atom": {"moment_muB": {"PBEsol": 1.0, "r²SCAN+rVV10": 1.0, "RPBE": 1.0}}, "notes_on_the_results": {"doubts": ["At the end of the exchange an atom far from the adatom has moved by 0.4 Å, so its energy probably depends on the cell's size.", "The clean slab is magnetic in r²SCAN+rVV10 (up to 0.69 μB on an atom), but not in PBEsol and RPBE. That magnetism may be an error of the functional, which its values then carry."]}, "run_times": ["r²SCAN+rVV10 relaxation of a bulk metal in the DFT code (1 atoms): 9 s on 8 vCPUs (AMD EPYC).", "r²SCAN+rVV10 relaxation of a clean slab (96 atoms): 3,451 s on 16 vCPUs (AMD EPYC).", "PBEsol relaxation of a bulk metal in the DFT code (1 atoms): 7 s on 8 vCPUs (AMD EPYC).", "PBEsol relaxation of a clean slab, 2 runs (96 atoms): 278 to 531 s each on 16 vCPUs (AMD EPYC).", "search for sites and paths on the learned potential PET-MAD-S v1.6.0 (97 atoms): 322 s on 8 vCPUs (AMD EPYC).", "PBEsol single points that steer the search in the DFT code, 5 runs (97 atoms): 13 to 21 s each on one H100.", "search for sites and paths on the learned potential PET-MAD-S v1.6.0, corrected to the DFT points so far, 3 runs (97 atoms): 476 to 1,198 s each on 8 vCPUs (AMD EPYC, Intel Xeon).", "PBEsol points that settle a minimum, and its search for lower states, in the DFT code, 5 runs (97 atoms): 59 to 114 s each on one H100.", "PBEsol points that settle a saddle, and its search for lower states, in the DFT code, 7 runs (97 atoms): 54 to 93 s each on one H100.", "search for sites and paths on the learned potential PET-MAD-S v1.6.0, corrected to the DFT points so far (97 atoms): 1,209 s on 16 vCPUs (AMD EPYC).", "PBEsol single point of a clean slab, with the search for lower states, in the DFT code (96 atoms): 424 s on 16 vCPUs (AMD EPYC).", "PBEsol states of a free atom in the DFT code (1 atoms): 49 s on 8 vCPUs (AMD EPYC).", "PBEsol single points for the adatom's vibrations in the DFT code, 2 runs (97 atoms): 29 to 44 s each on one H100.", "r²SCAN+rVV10 single point of a clean slab, with the search for lower states, in the DFT code (96 atoms): 1,305 s on 16 vCPUs (AMD EPYC).", "r²SCAN+rVV10 states of a free atom in the DFT code (1 atoms): 169 s on 8 vCPUs (AMD EPYC).", "r²SCAN+rVV10 points that settle a minimum, and its search for lower states, in the DFT code (97 atoms): 146 s on one H100.", "r²SCAN+rVV10 points that settle a saddle, and its search for lower states, in the DFT code, 3 runs (97 atoms): 135 to 283 s each on one H100.", "RPBE relaxation of a bulk metal in the DFT code (1 atoms): 7 s on 8 vCPUs (AMD EPYC).", "RPBE relaxation of a clean slab, 2 runs (96 atoms): 254 to 824 s each on 16 vCPUs (AMD EPYC).", "RPBE single point of a clean slab, with the search for lower states, in the DFT code (96 atoms): 613 s on 16 vCPUs (AMD EPYC).", "RPBE states of a free atom in the DFT code (1 atoms): 86 s on 8 vCPUs (AMD EPYC).", "RPBE points that settle a minimum, and its search for lower states, in the DFT code (97 atoms): 99 s on one H100.", "RPBE points that settle a saddle, and its search for lower states, in the DFT code, 3 runs (97 atoms): 65 to 156 s each on one H100."]}